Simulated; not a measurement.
{"formula": "CoRhPt2", "space_group": "P4mm", "property": "magnetic ground state among collinear orders", "method": {"name": "r²SCAN", "program": "dft", "known_error": "On metals of V to Ni other than oxides and halides in our tests, it told rightly whether a magnet has a net moment or is an antiferromagnet in 82 of 96, made strong magnets' net moments 14% too large on average, and gave moments to 13 of 22 that have no magnetic order. Its competing phases and elements may have used any of our builds. Put on one zero, their energies agreed within 0.13 meV per atom in nine of ten, but about one magnetic run in fifty ended in another state."}, "notes": ["The moments are spins alone, and a site's is that within a sphere whose radius is about 0.4 of its atom's shortest bond.", "A label such as Pt1 counts that element's sites, in the structure's order.", "The values with spin–orbit coupling rest on a further run, with no atom moved and the spins started along c. All the others leave it out.", "Moments that are too large can reverse the polarisation's sign, as they do in iron.", "r²SCAN puts the magnetic metals Cr, Fe and Co too low in energy beside many of their compounds, so one that has been made can seem unstable, most of all where that element is among its competing phases.", "In our tests r²SCAN made most magnetic metals' net moments too large, a few by over half. A weak moment can be several times too large, and even a large one may not be real.", "The magnetic orders were compared without spin–orbit coupling, which is strong on Rh, and can change which is lowest."], "caution": "Some of these results are doubtful; see the notes after them.", "values": {"magnetic_order": "ferromagnetic", "kind_of_order_is_decided_in_this_method": true, "net_moment_μB_per_formula_unit": 3.87, "magnetisation_T": 0.81, "site_moments_μB": {"Co": 2.29, "Rh": 1.03, "Pt1": 0.31, "Pt2": 0.39}, "spin_polarisation_at_fermi_level_percent": -44, "with_spin_orbit": {"sizes_of_spin_moments_μB": {"Co": 2.27, "Rh": 0.96, "Pt": {"from": 0.26, "to": 0.36}}, "net_spin_moment_μB_per_formula_unit": 3.71}, "without_it_on_the_same_k_points": {"sizes_of_spin_moments_μB": {"Co": 2.29, "Rh": 1.02, "Pt": 0.35}, "net_spin_moment_μB_per_formula_unit": 3.86}, "list_of_orders": [{"order": "parallel spins", "energy_meV_per_magnetic_atom": 0}, {"order": "spins opposed in none of the Co–Rh pairs at 2.56 Å, none of the Co–Co pairs at 2.72 Å and all of the Co–Rh pairs at 6.19 Å", "energy_meV_per_magnetic_atom": 10.1}, {"order": "spins opposed in none of the Co–Rh pairs at 2.56 Å, 1/4 of the Co–Co pairs at 2.72 Å and all of the Co–Rh pairs at 6.19 Å (0.9 μB on only half of the Rh)", "energy_meV_per_magnetic_atom": 158}]}, "structure": {"cell": {"a": 2.721, "c": 7.566}, "sites": [["Co", "1a", 0, 0, 0], ["Rh", "1b", 0.5, 0.5, 0.2234], ["Pt", "1a", 0, 0, 0.4881], ["Pt", "1b", 0.5, 0.5, 0.7645]], "relaxed_in": "r²SCAN", "starting_structure": "a calculated one from the Alexandria database"}, "ground_state": {"method": "r²SCAN", "program": "dft", "energy_above_hull_meV_per_atom": 52}, "notes_on_the_results": {"notes": ["By their coarse meshes of k-points, the list's energies can be several meV off.", "The polarisation is averaged over about 0.1 eV, and is negative since it favours the minority spin.", "This is the lowest state found from 12 collinear starts. The list's distances and energies, per Co, are from rougher runs with fewer k-points, on the structure relaxed from parallel spins. With the two compared states relaxed and with the full k-points, the best other state lies 16.2 meV per Co higher. The list leaves out further states, from +175 up."]}}